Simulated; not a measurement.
{"series": "Core levels after a step on hydroxylated α-Al₂O₃(0001), with 15.3 bridging OH per nm²: TaCl₅ loses one Cl after another, the first as it arrives from the gas", "what_changes": "the number of ligands already lost", "about": "These values are gathered from the members' own records, and the series may have further members that aren't given here. A pair of members is compared in the methods that have both. The methods disagree on it if two put it in opposite orders, each by more than any stated margin, and it's otherwise too close to tell if one is within that margin. Signs are counted likewise. A percentage is null where the mean size is within the margin. Agreement between methods doesn't show that they're right.", "quantities": [{"quantity": "Ta 4f7/2 binding energy from the clean face's vacuum level, in eV", "methods_and_checks": ["Plane-wave PAW DFT in VASP 6.6.1, as the difference of total energies with and without a core hole, corrected on a surface for the hole's periodic images. Each functional takes the same structure, which r²SCAN+rVV10 in our DFT code relaxed, mostly from a learned potential's proposal. Each element's binding energies are tied to one measured line, so the functionals' agreement on their size shows little, and it's their changes between members that test them. The runs have a frozen core, and on our test molecules r²SCAN's 2p shifts of Al, Si, P and S were on average 6 to 7% larger than all-electron PySCF's, by up to 0.6 eV, and some metals' were off by as large a share or more. A small shift whose initial- and final-state parts nearly cancel can be off by a larger one. A member with unlike atoms of an element gives the sort that its note names. Unless the quantity names an element, that atom can be of another element from one member to the next, as the one that binds comes first. Outside metals each face has its own zero, its vacuum level, so a change of binding energy between faces includes that of their potentials, and spectra wouldn't show it as it stands. Members can differ in their site and coverage, and their own records have the known errors."], "members": [{"member": "0", "note": "4f7/2 of Ta in Cl4Ta, bonded to 4 Cl, and to 3 O of the surface; its sort is unchecked against measurements", "r²SCAN": 30.88, "HSE06": 30.9, "PBEsol": 30.28}, {"member": "1", "note": "4f7/2 of Ta in Cl3Ta, bonded to 3 Cl, and to 3 O of the surface; its own record has a doubt; its sort is unchecked against measurements", "r²SCAN": 30.62, "HSE06": 30.67, "PBEsol": 30.0}], "agreement": {"margin": 0.1, "all methods": {"on_each_member's_sign": {"agree": 2, "disagree": 0}, "on_each_pair's_order": {"agree": 1, "disagree": 0}}, "HSE06 against r²SCAN": {"on_each_member's_sign": {"agree": 2, "disagree": 0}, "on_each_pair's_order": {"agree": 1, "disagree": 0}, "mean_difference": 0.035, "mean_absolute_difference_as_percent_of_the_mean_size": 0.1, "mean_absolute_difference_in_changes_between_members_as_percent_of_their_mean_size": 11.5}, "PBEsol against r²SCAN": {"on_each_member's_sign": {"agree": 2, "disagree": 0}, "on_each_pair's_order": {"agree": 1, "disagree": 0}, "mean_difference": -0.61, "mean_absolute_difference_as_percent_of_the_mean_size": 2.0, "mean_absolute_difference_in_changes_between_members_as_percent_of_their_mean_size": 7.7}}}, {"quantity": "Cl 2p3/2 binding energy from the clean face's vacuum level, in eV", "methods_and_checks": ["Plane-wave PAW DFT in VASP 6.6.1, as the difference of total energies with and without a core hole, corrected on a surface for the hole's periodic images. Each functional takes the same structure, which r²SCAN+rVV10 in our DFT code relaxed, mostly from a learned potential's proposal. Each element's binding energies are tied to one measured line, so the functionals' agreement on their size shows little, and it's their changes between members that test them. The runs have a frozen core, and on our test molecules r²SCAN's 2p shifts of Al, Si, P and S were on average 6 to 7% larger than all-electron PySCF's, by up to 0.6 eV, and some metals' were off by as large a share or more. A small shift whose initial- and final-state parts nearly cancel can be off by a larger one. A member with unlike atoms of an element gives the sort that its note names. Unless the quantity names an element, that atom can be of another element from one member to the next, as the one that binds comes first. Outside metals each face has its own zero, its vacuum level, so a change of binding energy between faces includes that of their potentials, and spectra wouldn't show it as it stands. Members can differ in their site and coverage, and their own records have the known errors."], "members": [{"member": "0", "note": "2p3/2 of Cl in Cl4Ta, bonded to Ta; its sort is unchecked against measurements", "r²SCAN": 202.44, "HSE06": 202.46, "PBEsol": 202.49}, {"member": "1", "note": "2p3/2 of Cl in Cl3Ta, bonded to Ta; the mean of 2 at 202.59 and 1 at 203.25 in r²SCAN; its own record has a doubt; its sort is unchecked against measurements", "r²SCAN": 202.81, "HSE06": 202.84, "PBEsol": 202.82}], "agreement": {"margin": 0.1, "all methods": {"on_each_member's_sign": {"agree": 2, "disagree": 0}, "on_each_pair's_order": {"agree": 1, "disagree": 0}}, "HSE06 against r²SCAN": {"on_each_member's_sign": {"agree": 2, "disagree": 0}, "on_each_pair's_order": {"agree": 1, "disagree": 0}, "mean_difference": 0.025, "mean_absolute_difference_as_percent_of_the_mean_size": 0.0, "mean_absolute_difference_in_changes_between_members_as_percent_of_their_mean_size": 2.7}, "PBEsol against r²SCAN": {"on_each_member's_sign": {"agree": 2, "disagree": 0}, "on_each_pair's_order": {"agree": 1, "disagree": 0}, "mean_difference": 0.03, "mean_absolute_difference_as_percent_of_the_mean_size": 0.0, "mean_absolute_difference_in_changes_between_members_as_percent_of_their_mean_size": 10.8}}}, {"quantity": "shift from the substrate's own line, of a surface atom that the species has changed, in eV", "methods_and_checks": ["Plane-wave PAW DFT in VASP 6.6.1, as the difference of total energies with and without a core hole, corrected on a surface for the hole's periodic images. Each functional takes the same structure, which r²SCAN+rVV10 in our DFT code relaxed, mostly from a learned potential's proposal. Each element's binding energies are tied to one measured line, so the functionals' agreement on their size shows little, and it's their changes between members that test them. The runs have a frozen core, and on our test molecules r²SCAN's 2p shifts of Al, Si, P and S were on average 6 to 7% larger than all-electron PySCF's, by up to 0.6 eV, and some metals' were off by as large a share or more. A small shift whose initial- and final-state parts nearly cancel can be off by a larger one. A member with unlike atoms of an element gives the sort that its note names. Unless the quantity names an element, that atom can be of another element from one member to the next, as the one that binds comes first. Outside metals each face has its own zero, its vacuum level, so a change of binding energy between faces includes that of their potentials, and spectra wouldn't show it as it stands. Members can differ in their site and coverage, and their own records have the known errors."], "members": [{"member": "0", "note": "1s of surface O bonded to 2 Al, and to Ta of the species; its sort is unchecked against measurements", "r²SCAN": 0.47, "HSE06": 0.5, "PBEsol": 0.45}, {"member": "1", "note": "1s of surface O bonded to 2 Al, and to Ta of the species; its own record has a doubt; its sort is unchecked against measurements", "r²SCAN": 0.28, "HSE06": 0.32, "PBEsol": 0.26}], "agreement": {"margin": 0.1, "all methods": {"on_each_member's_sign": {"agree": 2, "disagree": 0}, "on_each_pair's_order": {"agree": 1, "disagree": 0}}, "HSE06 against r²SCAN": {"on_each_member's_sign": {"agree": 2, "disagree": 0}, "on_each_pair's_order": {"agree": 1, "disagree": 0}, "mean_difference": 0.035, "mean_absolute_difference_as_percent_of_the_mean_size": 9.3, "mean_absolute_difference_in_changes_between_members_as_percent_of_their_mean_size": 5.3}, "PBEsol against r²SCAN": {"on_each_member's_sign": {"agree": 2, "disagree": 0}, "on_each_pair's_order": {"agree": 1, "disagree": 0}, "mean_difference": -0.02, "mean_absolute_difference_as_percent_of_the_mean_size": 5.3, "mean_absolute_difference_in_changes_between_members_as_percent_of_their_mean_size": 0.0}}}]}